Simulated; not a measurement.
{"material": "amorphous SiO₂/largely crystalline HfO₂ with an oxide layer of 75% Ti and 25% Nb", "family": "dipole layers between amorphous silica and largely crystalline hafnia", "design": {"dopant": "Ti", "codopant": "Nb", "share": 25}, "added_cations_1e14_per_cm2": {"Nb": 1.81, "Ti": 5.44}, "method": "Learned potentials made this structure. NEP89 quenched the two films, and PET-MAD relaxed them, and then, with every mass set to 25 u, melted the middle of the stack at 5000 K, held it at 3200 K for 4.5 ps, cooled it to 1400 K in 9 ps and then to 100 K, and relaxed it. r²SCAN at 500 eV (PAW, Γ point, dipole correction) then relaxed it for up to 12 steps, towards 0.12 eV/Å. Atoms tagged 0 stayed where the potentials put them, and those tagged 2 moved as one body. The undoped stacks' and crystalline oxides' values were calculated beforehand in the DFT code, with the same PAW files. A threshold shift is the vacuum step of a blank, which is the same stack with a layer of HfO₂, less this stack's.", "check_against_measurements": "This method missed its check: for six elements, differences between mean shifts were 0.32 V off, where 0.25 was allowed and predicting no change gives 0.44. That supports a large change's direction, and not its size. The other quantities are unchecked. No measured shift was compared for Nb. Measured with Ti alone, in other stacks: about +0.25 V for 1 nm of its oxide (Maeng et al., Applied Physics Letters 96, 082905, 2010).", "limits": "There is no silicon channel, gate metal or fixed charge, and the layer was put at the interface by hand. The potentials have no explicit long-range electrostatics. PET-MAD's energies favour large dipoles more than r²SCAN's do, so it probably exaggerates differences between layers. The slab's free faces can set its gap. The melt's height is fixed by an assumed volume for each oxide, which the added thickness mostly repeats.", "note": "This is one small glass. Its step scatters from glass to glass by 0.6 to 1.2 V, depending on the layer, so only the mean of many is a prediction. A state's shares are as the DFT code divides it among the atoms, and another division would give other shares.", "zero_of_the_shifts": "The blank only adds HfO₂ to HfO₂, which should shift nothing, yet its vacuum step lies 0.26 ± 0.05 V from that of the stack with no layer, for an unknown cause. So the zero of these shifts is unsure by about that much, and those from the blank were mostly more negative than the measured ones. This layer's mean shift is negative from the blank and positive from the stack with no layer, so the calculation doesn't show which way it moves a threshold.", "threshold_shift_of_all_cells_V": {"mean": -0.107, "standard_error": 0.066, "cells": 125, "mean_from_the_stack_with_no_layer": 0.155}, "r2SCAN": {"vacuum_step_hafnia_less_silica_eV": -1.9, "slab_gap_eV": 3.295, "highest_filled_state_shares": {"O": 0.95, "Si": 0.0, "Hf": 0.05, "Ti": 0.0, "Nb": 0.0}, "lowest_empty_state_shares": {"O": 0.32, "Si": 0.0, "Hf": 0.04, "Ti": 0.27, "Nb": 0.37}, "threshold_shift_V": -0.485, "largest_force_left_eV_per_angstrom": 0.077, "dopants": {"Nb": {"effective_coordination_number": 4.8, "oxygen_bond_angstrom": 1.937, "share_of_its_oxygens_on_Si": 0.11, "share_of_its_oxygens_on_Hf": 0.67}, "Ti": {"effective_coordination_number": 4.42, "oxygen_bond_angstrom": 1.87, "share_of_its_oxygens_on_Si": 0.17, "share_of_its_oxygens_on_Hf": 0.61}}, "Si_O_Si_bridges": 45, "oxygens_on_one_Si": 6, "O_O_bonds": 0}, "structure_from_the_learned_potentials": {"cell_angstrom": [10.5, 10.5, 29.0], "elements": "O Si Si Si O O O Si O O O Si Si O Si O Si Si Si O Si O O Si O O O Si Si O O O O O Si O O Si O O Si O O O O Si O O Si O O O O Si O Si O O O Si Si O O Si O O O O O O O O Hf O O Hf O O O O Hf O O Hf Hf O Hf O O O Hf O Hf O O O O O Hf O Hf O O O Hf O O Hf O O Hf Hf O O Hf O O O O Hf Hf O O O O Hf O Hf O O Hf O O O Hf O O O Hf O Hf O O Hf O O Ti O O O O O O O Nb O O Ti Ti Nb Ti O O O O Ti Ti O O", "tags": "1110001111100100011011100101100111000101100000110010101100000111001000012121221112122112221111122121211122121111212222112211112222121122222211211111111111111111111111111", "positions_angstrom": [[2.917, 3.987, 12.079], [4.023, 4.72, 11.182], [6.316, 7.494, 9.07], [1.159, 3.825, 5.875], [6.919, 7.622, 5.891], [6.469, 1.469, 6.112], [10.104, 4.072, 9.78], [8.843, 3.539, 10.663], [4.679, 3.028, 14.4], [7.587, 0.566, 11.027], [2.388, 8.392, 12.334], [8.874, 3.632, 6.2], [10.361, 4.846, 8.376], [7.066, 0.877, 14.48], [3.841, 4.795, 5.679], [1.033, 4.197, 7.462], [7.846, 0.888, 6.79], [7.076, 1.311, 9.683], [4.656, 10.081, 9.816], [4.77, 3.497, 5.28], [6.867, 5.586, 11.551], [10.035, 0.671, 10.267], [1.248, 9.676, 15.611], [8.081, 8.376, 6.775], [1.217, 0.791, 8.112], [8.243, 4.773, 11.477], [1.856, 8.238, 7.293], [6.309, 7.711, 13.536], [0.592, 10.401, 9.328], [8.982, 2.022, 6.494], [10.392, 9.069, 8.744], [5.564, 4.64, 11.723], [5.514, 8.697, 9.806], [4.806, 7.737, 13.008], [2.26, 1.358, 7.009], [3.602, 4.779, 7.278], [3.718, 9.927, 8.502], [9.087, 0.872, 11.559], [2.317, 4.683, 5.086], [7.635, 2.846, 9.799], [2.426, 9.91, 11.786], [7.567, 8.204, 8.334], [1.594, 2.268, 5.86], [10.159, 4.002, 5.249], [4.715, 6.122, 5.357], [6.066, 3.047, 6.163], [3.616, 6.305, 11.188], [5.503, 0.967, 9.607], [0.318, 7.854, 7.768], [0.245, 6.421, 8.542], [1.683, 9.894, 10.363], [8.157, 9.908, 6.233], [9.207, 0.02, 12.923], [4.162, 3.597, 8.22], [9.274, 2.476, 11.832], [3.361, 7.152, 12.57], [7.372, 3.883, 5.639], [3.384, 2.216, 7.821], [7.768, 0.681, 8.375], [3.17, 9.232, 7.126], [5.41, 7.195, 6.367], [4.01, 4.028, 9.733], [6.748, 6.452, 10.2], [8.022, 10.16, 14.028], [5.585, 6.609, 7.882], [2.811, 0.039, 6.233], [3.943, 10.261, 11.265], [9.612, 7.793, 6.647], [8.996, 4.578, 7.523], [4.389, 8.449, 6.435], [5.712, 3.369, 7.735], [2.667, 6.188, 13.678], [4.283, 0.022, 23.485], [7.415, 3.571, 18.31], [5.755, 0.023, 22.1], [3.086, 10.26, 19.871], [2.99, 8.779, 23.857], [8.275, 7.021, 21.906], [3.221, 7.541, 17.664], [7.029, 8.816, 20.258], [0.871, 1.69, 18.261], [8.278, 3.522, 21.907], [4.949, 5.525, 16.893], [4.283, 3.522, 23.488], [6.867, 5.275, 22.391], [2.471, 4.622, 15.623], [10.282, 5.473, 17.584], [5.75, 7.023, 22.098], [0.184, 1.772, 23.908], [0.183, 8.774, 23.91], [5.874, 5.004, 18.71], [2.681, 2.968, 17.964], [8.822, 3.419, 19.783], [7.344, 1.814, 20.253], [4.174, 5.547, 19.619], [3.029, 0.023, 21.899], [5.431, 8.771, 23.913], [1.812, 8.718, 20.241], [9.535, 3.522, 23.488], [1.388, 1.706, 16.308], [1.616, 5.277, 22.386], [9.218, 7.323, 17.728], [1.781, 5.218, 20.336], [2.082, 1.711, 20.114], [1.62, 1.774, 22.384], [0.499, 7.026, 22.095], [3.594, 7.892, 15.434], [6.87, 1.772, 22.393], [0.696, 7.086, 16.074], [9.433, 5.43, 19.486], [3.278, 2.706, 15.956], [8.348, 7.17, 19.693], [5.755, 3.523, 22.101], [9.651, 4.598, 15.934], [1.619, 8.775, 22.383], [0.504, 0.024, 22.094], [0.181, 5.274, 23.91], [5.428, 5.274, 23.914], [6.389, 7.248, 18.25], [3.064, 3.715, 19.766], [9.533, 7.023, 23.487], [8.281, 0.016, 21.907], [7.024, 5.447, 20.26], [9.99, 1.971, 14.535], [4.916, 0.448, 19.295], [8.744, 10.462, 19.769], [3.027, 3.525, 21.903], [9.538, 0.02, 23.487], [8.241, 5.275, 23.861], [8.244, 1.775, 23.862], [10.063, 8.886, 16.624], [2.987, 5.279, 23.857], [7.068, 9.086, 13.289], [9.873, 1.639, 19.872], [6.868, 8.773, 22.391], [3.023, 7.032, 21.901], [0.502, 3.525, 22.095], [2.991, 1.776, 23.856], [4.28, 7.025, 23.486], [5.431, 1.772, 23.913], [2.714, 6.95, 19.607], [2.422, 10.396, 17.982], [8.241, 8.772, 23.864], [6.221, 1.805, 18.504], [8.798, 9.452, 15.281], [5.065, 9.276, 17.13], [2.349, 6.424, 16.213], [4.305, 8.558, 19.783], [5.445, 2.317, 16.691], [6.338, 7.415, 15.152], [0.246, 4.494, 13.387], [3.632, 0.573, 15.476], [7.543, 3.645, 14.463], [10.122, 10.429, 17.934], [5.215, 7.361, 16.622], [7.102, 6.512, 12.84], [1.714, 5.766, 17.952], [2.012, 4.402, 13.614], [1.072, 1.12, 14.503], [3.046, 9.616, 16.322], [6.237, 2.476, 14.943], [5.008, 3.242, 19.344], [7.281, 0.017, 18.314], [9.535, 8.686, 20.035], [10.357, 3.446, 18.288], [5.786, 9.245, 18.933], [9.388, 3.709, 14.421], [2.147, 2.563, 14.175], [1.696, 0.315, 12.9]]}, "structure_after_r2SCAN": {"cell_angstrom": [10.5, 10.5, 29.0], "elements": "O Si Si Si O O O Si O O O Si Si O Si O Si Si Si O Si O O Si O O O Si Si O O O O O Si O O Si O O Si O O O O Si O O Si O O O O Si O Si O O O Si Si O O Si O O O O O O O O Hf O O Hf O O O O Hf O O Hf Hf O Hf O O O Hf O Hf O O O O O Hf O Hf O O O Hf O O Hf O O Hf Hf O O Hf O O O O Hf Hf O O O O Hf O Hf O O Hf O O O Hf O O O Hf O Hf O O Hf O O Ti O O O O O O O Nb O O Ti Ti Nb Ti O O O O Ti Ti O O", "tags": "1110001111100100011011100101100111000101100000110010101100000111001000012121221112122112221111122121211122121111212222112211112222121122222211211111111111111111111111111", "positions_angstrom": [[3.198, 3.952, 12.15], [4.236, 4.705, 11.188], [6.332, 7.477, 9.058], [1.159, 3.825, 5.875], [6.919, 7.622, 5.891], [6.469, 1.469, 6.112], [10.186, 4.01, 9.753], [8.943, 3.502, 10.672], [5.187, 2.981, 14.498], [7.685, 0.537, 11.062], [2.564, 8.318, 12.356], [8.874, 3.632, 6.2], [10.361, 4.846, 8.376], [7.582, 0.851, 14.659], [3.841, 4.795, 5.679], [1.033, 4.197, 7.462], [7.846, 0.888, 6.79], [7.14, 1.28, 9.723], [4.697, 10.067, 9.788], [4.77, 3.497, 5.28], [7.037, 5.59, 11.501], [10.095, 0.715, 10.239], [1.81, 9.619, 15.715], [8.081, 8.376, 6.775], [1.217, 0.791, 8.112], [8.418, 4.803, 11.425], [1.856, 8.238, 7.293], [6.56, 7.714, 13.555], [0.628, 10.383, 9.334], [8.982, 2.022, 6.494], [10.392, 9.069, 8.744], [5.777, 4.59, 11.698], [5.524, 8.669, 9.797], [5.047, 7.831, 13.038], [2.26, 1.358, 7.009], [3.602, 4.779, 7.278], [3.718, 9.927, 8.502], [9.195, 0.864, 11.564], [2.317, 4.683, 5.086], [7.702, 2.814, 9.853], [2.522, 9.833, 11.79], [7.567, 8.204, 8.334], [1.594, 2.268, 5.86], [10.159, 4.002, 5.249], [4.715, 6.122, 5.357], [6.066, 3.047, 6.163], [3.859, 6.294, 11.245], [5.564, 0.943, 9.639], [0.318, 7.854, 7.768], [0.245, 6.421, 8.542], [1.665, 9.842, 10.429], [8.157, 9.908, 6.233], [9.455, -0.011, 12.888], [4.162, 3.597, 8.22], [9.37, 2.466, 11.868], [3.627, 7.152, 12.621], [7.372, 3.883, 5.639], [3.384, 2.216, 7.821], [7.768, 0.681, 8.375], [3.17, 9.232, 7.126], [5.41, 7.195, 6.367], [4.074, 4.042, 9.74], [6.82, 6.433, 10.155], [8.438, 10.096, 14.117], [5.585, 6.609, 7.882], [2.811, 0.039, 6.233], [3.994, 10.241, 11.237], [9.612, 7.793, 6.647], [8.996, 4.578, 7.523], [4.389, 8.449, 6.435], [5.712, 3.369, 7.735], [3.046, 6.157, 13.772], [5.009, -0.104, 23.566], [8.093, 3.442, 18.364], [6.482, -0.103, 22.182], [3.774, 10.142, 19.948], [3.717, 8.653, 23.939], [9.002, 6.895, 21.987], [3.898, 7.401, 17.73], [7.717, 8.715, 20.325], [1.517, 1.59, 18.378], [9.005, 3.396, 21.988], [5.616, 5.375, 16.983], [5.009, 3.396, 23.569], [7.593, 5.149, 22.473], [3.009, 4.558, 15.71], [10.901, 5.38, 17.687], [6.476, 6.897, 22.179], [0.91, 1.646, 23.99], [0.91, 8.647, 23.992], [6.56, 4.881, 18.777], [3.314, 2.875, 18.063], [9.486, 3.309, 19.858], [8.017, 1.692, 20.316], [4.858, 5.424, 19.669], [3.756, -0.103, 21.981], [6.157, 8.645, 23.995], [2.516, 8.592, 20.326], [10.261, 3.396, 23.57], [1.963, 1.624, 16.414], [2.343, 5.151, 22.468], [9.83, 7.237, 17.81], [2.493, 5.089, 20.415], [2.775, 1.591, 20.213], [2.346, 1.648, 22.466], [1.225, 6.899, 22.177], [4.091, 7.826, 15.516], [7.596, 1.646, 22.475], [1.253, 7.028, 16.137], [10.115, 5.33, 19.591], [3.82, 2.643, 16.04], [9.029, 7.071, 19.771], [6.481, 3.397, 22.182], [10.221, 4.471, 16.073], [2.346, 8.649, 22.465], [1.23, -0.102, 22.176], [0.908, 5.148, 23.992], [6.155, 5.148, 23.995], [7.025, 7.153, 18.305], [3.776, 3.584, 19.862], [10.259, 6.897, 23.569], [9.007, -0.11, 21.989], [7.716, 5.314, 20.331], [10.438, 1.859, 14.656], [5.59, 0.333, 19.366], [9.411, 10.339, 19.832], [3.754, 3.399, 21.985], [10.264, -0.106, 23.568], [8.968, 5.149, 23.943], [8.97, 1.649, 23.944], [10.613, 8.814, 16.645], [3.714, 5.152, 23.938], [7.366, 9.082, 13.455], [10.546, 1.52, 19.964], [7.595, 8.647, 22.472], [3.75, 6.906, 21.983], [1.229, 3.399, 22.177], [3.718, 1.649, 23.938], [5.006, 6.898, 23.567], [6.158, 1.646, 23.995], [3.396, 6.824, 19.692], [3.045, 10.306, 18.082], [8.968, 8.646, 23.945], [6.883, 1.687, 18.563], [9.33, 9.382, 15.295], [5.669, 9.172, 17.204], [2.902, 6.369, 16.268], [4.99, 8.444, 19.851], [6.007, 2.27, 16.803], [6.677, 7.274, 15.135], [0.647, 4.439, 13.491], [4.217, 0.496, 15.534], [8.038, 3.658, 14.599], [10.732, 10.311, 18.001], [5.76, 7.228, 16.739], [7.294, 6.551, 12.754], [2.31, 5.743, 18.042], [2.415, 4.346, 13.725], [1.546, 1.074, 14.606], [3.634, 9.553, 16.392], [6.753, 2.458, 15.056], [5.705, 3.126, 19.446], [7.935, -0.1, 18.363], [10.223, 8.575, 20.113], [11.012, 3.354, 18.391], [6.462, 9.124, 18.975], [9.871, 3.619, 14.563], [2.642, 2.504, 14.27], [1.93, 0.25, 12.978]]}, "run_times": ["melt and quench of 2 cells with the learned potential PET-MAD, 64 runs (169 atoms): 2,472 to 5,498 s each on 4 vCPUs (AMD EPYC, Intel Xeon).", "r²SCAN relaxation, 127 runs (169 atoms): 113 to 826 s each on 16 vCPUs (AMD EPYC, Intel Xeon).", "HSE06 single point, 4 runs (169 atoms): 507 to 950 s each on 16 vCPUs (AMD EPYC, Intel Xeon)."]}